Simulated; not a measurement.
{"formula": "NaCaBi", "space_group": "P-62m", "property": "relaxed structure and formation energy", "method": {"name": "r²SCAN+rVV10", "program": "dft"}, "notes": ["A learned potential took the relaxation's first steps, and DFT finished it. No distortion of lower symmetry was looked for, except any that an order of spins or orbitals brings, so the crystal may be unstable against one.", "The values with spin–orbit coupling rest on a further run, with no atom moved. All the others leave it out. In our tests on four compounds of Pb, formation energies lay 0.12 eV per atom below measured enthalpies on average without the coupling, and 0.03 below with it.", "The hull is built from a list of measured and predicted phases of these elements, in the same method. Most of those were relaxed by a learned potential and then loosely by DFT, which in a few left the potential's cell as it was.", "Without spin–orbit coupling, which lowers free atoms of Tl, Pb, Bi and Po, the cohesive energy is too high.", "A label such as Bi1 counts that element's sites, in the structure's order.", "The formation energy is relative to bcc Na, fcc Ca and rhombohedral Bi.", "Its two gaps alone don't show whether spin–orbit coupling has inverted the bands.", "Without spin–orbit coupling, the gap in r²SCAN+rVV10 of a compound of Pb, Bi or Po can be far wider than the real one, as it is in PbTe and Bi₂Te₃.", "With spin–orbit coupling a gap in r²SCAN+rVV10 is usually too narrow, unless the bands are inverted, so it needn't be nearer the real one than the gap without."], "values": {"formation_energy_eV_per_atom": -0.836, "energy_above_hull_meV_per_atom": 0, "cohesive_energy_eV_per_atom": 2.8, "band_gap_eV": 0.78, "gap_is_direct": true, "least_direct_gap_eV": 0.78, "density_g_per_cm3": 5.02, "volume_Å3_per_atom": 29.98, "magnetic_order": "none", "formation_energy_with_spin_orbit_eV_per_atom": -0.816, "band_gap_with_spin_orbit_eV": 0.39, "least_direct_gap_with_spin_orbit_eV": 0.39, "dimensions_of_bonding": 3, "is_polar": false, "nearest_neighbours_Å": {"Na–Bi": 3.09, "Ca–Bi": 3.36}, "neighbours": {"Na": "4 Bi (2 at 3.09 and 2 at 3.13 Å), 2 Na at 3.41 Å and 6 Ca (2 at 3.64 and 4 at 3.77 Å)", "Ca": "5 Bi (1 at 3.36 and 4 at 3.40 Å) and 6 Na (2 at 3.64 and 4 at 3.77 Å)", "Bi1": "6 Na at 3.09 Å and 3 Ca at 3.36 Å", "Bi2": "3 Na at 3.13 Å and 6 Ca at 3.40 Å"}, "lowest_mixture_of_other_formulas": [{"formula": "Ca3Bi2", "space_group": "Pnma", "share_of_atoms": 0.556, "formation_energy_eV_per_atom": -1.056, "structure_is_from": "our own calculations"}, {"formula": "Na3Bi", "space_group": "P6_3/mmc", "share_of_atoms": 0.444, "formation_energy_eV_per_atom": -0.495, "structure_is_from": "the Materials Project"}], "energy_above_that_mixture_meV_per_atom": -30}, "structure": {"cell": {"a": 8.096, "c": 4.753}, "sites": [["Na", "3f", 0.2434, 0, 0], ["Ca", "3g", 0.5846, 0, 0.5], ["Bi", "1b", 0, 0, 0.5], ["Bi", "2c", "1/3", "2/3", 0]], "relaxed_in": "r²SCAN+rVV10", "before_relaxation": {"source": "a calculated one, made by putting other elements into a structure from the Materials Project or the Crystallography Open Database and relaxing it with the learned potential PET-OMat", "space_group": "P-62m", "cell": {"a": 8.179, "c": 4.826}, "sites": [["Na", "3f", 0.2433, 0, 0], ["Ca", "3g", 0.5844, 0, 0.5], ["Bi", "1b", 0, 0, 0.5], ["Bi", "2c", "1/3", "2/3", 0]]}}, "notes_on_the_results": {"notes": ["Another structure of this formula, one built by analogy with a form of LiCaBi, in space group Pnma, lies 3 meV per atom below the crystal, which counts as a tie, and has nearly the same volume.", "The relaxed crystal is itself among the listed phases, one built by analogy with a form of NaBaBi.", "No moments survive from a start with parallel spins.", "The band gap is direct, at Γ."], "on_the_method": {"known_error": "On compounds with a large volume per atom in our tests, it missed measured formation enthalpies by 0.06 eV per atom and volumes by 1.7% on average. Its competing phases and elements may have used any of our builds. Put on one zero, their energies agreed within 0.13 meV per atom in nine of ten, but about one magnetic run in fifty ended in another state."}}, "run_times": {"relaxation_and_ground_state": ["r²SCAN+rVV10 single point, 3 runs (9 atoms): from 7 s (54 k-points) to 11 s (200 k-points) on 4 vCPUs (AMD EPYC), summing to 26 s.", "r²SCAN+rVV10 relaxation (9 atoms, 96 k-points, 4 steps): 18 s on 4 vCPUs (AMD EPYC).", "r²SCAN+rVV10 single point with band energies (9 atoms, 112 k-points, bands at 72 k-points): 6 s on 16 vCPUs (AMD EPYC).", "r²SCAN+rVV10 single point with band energies (9 atoms, 112 k-points, bands at 3 k-points): 7 s on 4 vCPUs (AMD EPYC).", "r²SCAN+rVV10+SOC single point with band energies, 2 runs (9 atoms, 54 k-points): 12 s (bands at 8 k-points) and 21 s (with a search for the band edges over many further k-points) on 16 vCPUs (Intel Xeon).", "Together these used 14 vCPU-minutes."]}}